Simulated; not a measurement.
{"formula": "SrY2Si3O10", "space_group": "P-1", "property": "point defect", "of": {"defect": "N on O's site", "site": ["O", "2i", 0.2397, 0.8859, 0.4883]}, "method": {"name": "r²SCAN supercell at one k-point, searched from several starting structures in PBEsol, relaxed in VASP, given its energies by single points in our DFT code, corrected for its size, and set against HSE06's band edges", "program": "VASP 6.6.1 for the supercells' structures, with our DFT code for their energies, our DFT code for the band edges and the permittivity, and pydefect 0.10.1 for the correction", "known_error": "Twenty-four acceptors' levels were 0.26 eV from measured ones on average, and mostly too deep; formation energies were 0.5 eV off for Schottky and Frenkel pairs, nearly all in halides, and a like calculation of neutral oxygen vacancies was 0.8 eV off. All those tests but the oxygen vacancies' had VASP's energies for the supercells, and not our DFT code's. The cells weren't relaxed again in our DFT code, which would usually change the energies only slightly. A capture's relaxation and emission peak are more sensitive to that."}, "notes": ["The remaining notes are on the crystal's structure and ground state.", "The gap in r²SCAN is typically 20 to 30% too narrow, by our tests."], "caution": "Some of these results are doubtful; see the notes after them.", "structure": {"cell": {"a": 6.763, "b": 6.901, "c": 9.281, "alpha": 72.31, "beta": 86.39, "gamma": 88.05}, "sites": [["Sr", "2i", 0.0977, 0.4057, 0.3179], ["Y", "2i", 0.3406, 0.237, 0.6903], ["Y", "2i", 0.3609, 0.7458, 0.9927], ["Si", "2i", 0.1651, 0.8583, 0.3319], ["Si", "2i", 0.1726, 0.2272, 0.0412], ["Si", "2i", 0.3791, 0.755, 0.6273], ["O", "2i", 0.0303, 0.2781, 0.618], ["O", "2i", 0.0329, 0.7088, 0.0371], ["O", "2i", 0.1153, 0.0855, 0.2195], ["O", "2i", 0.2397, 0.8859, 0.4883], ["O", "2i", 0.2698, 0.5445, 0.7169], ["O", "2i", 0.3184, 0.3994, 0.0656], ["O", "2i", 0.3226, 0.1029, 0.9546], ["O", "2i", 0.3308, 0.7427, 0.2506], ["O", "2i", 0.3862, 0.8945, 0.7404], ["O", "2i", 0.4116, 0.2929, 0.4482]], "relaxed_in": "r²SCAN", "starting_structure": "a measured one from the Crystallography Open Database"}, "values": {"host_band_gap_eV": 6.82, "stable_charges": null, "transition_levels": [{"charges": "+2/+1", "above_valence_band_eV": null, "below_conduction_band_eV": null}, {"charges": "+1/0", "above_valence_band_eV": 1.63, "below_conduction_band_eV": 5.19}, {"charges": "0/-1", "above_valence_band_eV": 2.69, "below_conduction_band_eV": 4.12}], "formation_energy_with_fermi_level_at_valence_band_top_eV": {"+3": null, "+2": -0.33, "+1": null, "0": 2.29, "-1": 4.98}, "formation_energy_with_fermi_level_in_mid_gap_eV": 1.57, "growth_for_these_energies": {"favours_the_defect": "most", "chemical_potentials_from_elements_at_0_K_eV": {"N": -1.03, "O": -3.85}, "in_equilibrium_with": ["N₂ gas at 1000 K and 1 bar", "solid SrSiO₃ from the Materials Project", "solid Si₂ON₂ from the Materials Project", "solid SrY₄Si₃O₁₃ (structure by analogy)"]}, "unpaired_electrons": {"+2": 1, "+1": null, "0": 1, "-1": 0}, "capture_of_a_carrier": {"charge_before": 0, "captures": "electron", "zero_phonon_line_eV": 4.12, "relaxation_energy_eV": 1.44, "mean_phonon_energy_meV": 81, "huang_rhys_factor": 17.8, "classical_barrier_to_nonradiative_capture_eV": 1.25, "emission_peak_if_radiative_eV": 2.68, "emission_width_at_300_K_eV": 0.84}}, "ground_state": {"method": "r²SCAN", "program": "our DFT code", "energy_above_hull_meV_per_atom": 0, "magnetic_order": "none"}, "notes_on_the_results": {"notes": ["Charges from +3 to −1 were calculated, in a supercell of 64 atoms whose images lie 9.5 Å apart. There, at one mean-value k-point, away from Γ, VASP relaxed 19 defect structures with PBEsol, and then, with r²SCAN, the best at each charge that the defect held. A relaxation stops, often at its first step in the second functional, once it is predicted to gain under 4 meV more in the first or 8 meV in the second, and that gain is counted. One that runs out of steps may have up to 50 meV left. The size correction (after Kumagai and Oba) uses a static permittivity of 8.7 to 11.2 by axis. Of three sites it is on the one that is lowest at a charge of −1, by 0.18 and 0.75 eV in PBEsol. Its other charges were started only there, and on another site its levels may differ. Of the ten sites that O has, only three were calculated.", "Aligned by the mean electrostatic potential, HSE06's valence-band top lies 0.81 eV below r²SCAN's, and its conduction-band bottom 0.26 eV above r²SCAN's, whose gap is 5.74 eV with the supercell's settings. Unless it is said below, a deep level stays put while those edges move, so its depth changes by that edge's shift.", "The formation energies and levels are from single points in our DFT code with r²SCAN, at the same k-point, on the structures that VASP relaxed: the perfect cell's and the defect's at charges of +3, +2, +1, 0 and −1. The elements' energies are our DFT code's too, as the chemical potentials are. The structures, the spins, the orbitals that decide which states count and the relaxation that follows a capture are VASP's. So are r²SCAN's own gap and band edges above, and the energy by which the perfect crystal traps a carrier, which therefore compares only roughly with the energies here.", "At a charge of −1, it has 2 Si at 1.66 Å, where O had 2 Si at 1.63 to 1.66 Å. At a charge of 0, with one unpaired electron and 70% of the atoms' spin on one N, it has 2 Si at 1.72 Å, where O had 2 Si at 1.63 to 1.66 Å. At a charge of +1, it has 1 O at 1.51 Å and 2 Si at 1.77 Å, where O had 2 Si at 1.63 to 1.66 Å, and lies 0.5 Å off the site, and one O atom has moved 1.0 Å towards the defect's site. At a charge of +2, with one unpaired electron and 62% of the atoms' spin on one N, it has 1 O at 1.40 Å and 1 Si at 1.85 Å, where O had 2 Si at 1.63 to 1.66 Å (of which 1 Si is now 1.87 Å away), and lies 0.5 Å off the site, and one O atom has moved 1.1 Å towards the defect's site.", "At a charge of +3 it or the atoms near it can rearrange, but the best such structure that was found didn't come out stable: it has 1 O at 1.24 Å and 1 Si at 1.83 Å, where O had 2 Si at 1.63 to 1.66 Å (of which 1 Si is now 1.90 Å away), and one O atom has moved 1.5 Å towards the defect's site.", "At a charge of 0 the defect can capture an electron from the conduction-band bottom, which frees 4.12 eV. The atoms then move, by 3.2 amu^½ Å in mass-weighted distance, and give 1.44 eV to phonons, so the emission peaks at 2.68 eV. Of that relaxation, 0.50 eV is the correction for the cell's size, mostly for the ions' polarisation beyond it. The motion and its forces are only those within the cell. By the forces that set off that motion, the phonons' mean energy is 81 meV, and so the Huang–Rhys factor is 18. That makes the band 0.80 eV wide at half its height in the cold, and 0.84 eV at 300 K. The two states' parabolas cross 1.2 eV up, which is the classical barrier to capture without light. Any error in HSE06's gap passes into these energies. Stiff modes rule the phonons' mean energy, so the Huang–Rhys factor is a lower bound. The electron is taken from its band's edge, though by this method it first traps itself in this crystal, by 0.49 eV, which would lower the zero-phonon line by as much. In our tests in GaN, this method's emission peaks were 0.15 to 0.9 eV too low.", "N₂ and O₂ are taken as no richer than at 1000 K and 1 bar, and all else is at 0 K. With the Fermi level near enough to the valence-band top, or less than 1.83 eV below the conduction-band bottom, its energy is below zero, so it would form until it had pushed the Fermi level back.", "The size correction reaches 1.8 eV, so the energy at a charge of +3 is less sure. By this method, the last hole at a charge of +2 is bound hardly more deeply, if at all, than one that traps itself in the perfect crystal, which gains 1.02 eV with its self-interaction avoided. So it may belong or pass to the host, and that charge may not be stable. Only the nearest neighbours are listed, so longer bonds may be left out. HSE06 often makes so wide a gap too narrow, by a few tenths of an eV or, in the widest, by over 2 eV, so levels may lie further from one edge or both than is given, and one just inside the true gap may be missed. The edges' error also passes into the formation energies of charged states, and of those with a shallow or localised carrier.", "With two or more holes, this defect may have a lower structure than the search found, since the atoms around it can then bond or move in more ways than were tried. So the values that this is likeliest to change aren't given, and the others are for the structures that were found."]}, "run_times": {"this_property": ["Our DFT code, r²SCAN single point (32 atoms, 24 k-points): 6 s on 16 vCPUs (AMD EPYC).", "Our DFT code, HSE06 single point with band energies (32 atoms, 18 k-points, bands at 1 k-point): 2.8 min on 16 vCPUs (AMD EPYC).", "Our DFT code, r²SCAN single point with band energies (32 atoms, 54 k-points, bands at 4 k-points): 13 s on 16 vCPUs (Intel Xeon).", "Our DFT code, r²SCAN DFPT Γ-point phonons, permittivity and Born charges with their ground state (32 atoms, 24 k-points, further k-points of its own for the field's response): 86 s on 16 vCPUs (AMD EPYC).", "pydefect, finite-size charge corrections, 22 runs: 2 to 3 s each on 4 vCPUs, summing to 48 s.", "Our DFT code, r²SCAN single point, 6 runs (64 atoms, 1 k-point): from 11 s to 65 s (spin-polarised) on 4 vCPUs (Intel Xeon), summing to 3.0 min.", "Its runs, timed or not, include those on the perfect crystal, and any on an element, but not those behind its hull of competing phases."]}}